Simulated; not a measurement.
{"material": "amorphous SiO₂/largely crystalline HfO₂ with an oxide layer of 75% Ta and 25% Zr", "family": "dipole layers between amorphous silica and largely crystalline hafnia", "design": {"dopant": "Zr", "codopant": "Ta", "share": 75}, "added_cations_1e14_per_cm2": {"Ta": 5.44, "Zr": 1.81}, "method": "Learned potentials made this structure. NEP89 quenched the two films, and PET-MAD relaxed them, and then, with every mass set to 25 u, melted the middle of the stack at 5000 K, held it at 3200 K for 4.5 ps, cooled it to 1400 K in 9 ps and then to 100 K, and relaxed it. r²SCAN at 500 eV (PAW, Γ point, dipole correction) then relaxed it for up to 12 steps, towards 0.12 eV/Å. Atoms tagged 0 stayed where the potentials put them, and those tagged 2 moved as one body. The undoped stacks' and crystalline oxides' values were calculated beforehand in the DFT code, with the same PAW files. A threshold shift is the vacuum step of a blank, which is the same stack with a layer of HfO₂, less this stack's.", "check_against_measurements": "This method missed its check: for six elements, differences between mean shifts were 0.32 V off, where 0.25 was allowed and predicting no change gives 0.44. That supports a large change's direction, and not its size. The other quantities are unchecked. No measured shift was compared for Zr.", "limits": "There is no silicon channel, gate metal or fixed charge, and the layer was put at the interface by hand. The potentials have no explicit long-range electrostatics. PET-MAD's energies favour large dipoles more than r²SCAN's do, so it probably exaggerates differences between layers. The slab's free faces can set its gap. The melt's height is fixed by an assumed volume for each oxide, which the added thickness mostly repeats.", "note": "This is one small glass. Its step scatters from glass to glass by 0.6 to 1.2 V, depending on the layer, so only the mean of many is a prediction. A state's shares are as the DFT code divides it among the atoms, and another division would give other shares.", "zero_of_the_shifts": "The blank only adds HfO₂ to HfO₂, which should shift nothing, yet its vacuum step lies 0.26 ± 0.05 V from that of the stack with no layer, for an unknown cause. So the zero of these shifts is unsure by about that much, and those from the blank were mostly more negative than the measured ones. This layer's mean shift is negative from the blank and positive from the stack with no layer, so the calculation doesn't show which way it moves a threshold.", "threshold_shift_of_all_cells_V": {"mean": -0.092, "standard_error": 0.071, "cells": 126, "mean_from_the_stack_with_no_layer": 0.18}, "r2SCAN": {"vacuum_step_hafnia_less_silica_eV": -1.449, "slab_gap_eV": 4.118, "highest_filled_state_shares": {"O": 0.95, "Si": 0.0, "Hf": 0.03, "Ta": 0.01, "Zr": 0.0}, "lowest_empty_state_shares": {"O": 0.34, "Si": 0.0, "Hf": 0.1, "Ta": 0.54, "Zr": 0.02}, "threshold_shift_V": -0.554, "largest_force_left_eV_per_angstrom": 0.104, "dopants": {"Ta": {"effective_coordination_number": 5.3, "oxygen_bond_angstrom": 1.957, "share_of_its_oxygens_on_Si": 0.14, "share_of_its_oxygens_on_Hf": 0.61}, "Zr": {"effective_coordination_number": 5.11, "oxygen_bond_angstrom": 2.073, "share_of_its_oxygens_on_Si": 0.09, "share_of_its_oxygens_on_Hf": 0.55}}, "Si_O_Si_bridges": 44, "oxygens_on_one_Si": 8, "O_O_bonds": 0}, "structure_from_the_learned_potentials": {"cell_angstrom": [10.5, 10.5, 30.0], "elements": "O O Si O Si Si Si O O O O Si O O O O O O O Si O Si O Si O Si Si O O Si O Si O O O O O Si O O Si O Si Si O O Si O O O O Si Si O O O Si O Si O O O O O O O O Si O Si Si O Hf O O Hf O Hf O O Hf O Hf O O O O O Hf Hf O O Hf O O O O Hf O O Hf O O O O O O O Hf Hf O O O O Hf O Hf O Hf Hf O O Hf Hf Hf O O Hf O O Hf O Hf O O O O Hf O Hf O O O O O O O Ta O O O Ta Ta O O O O Ta O Zr O O O Zr Ta O O Ta O O O", "tags": "011100011011011010010101011011011011110001000101111110110001100010011101221111111222212112211211212112111122122121222221122211212222211122112121111111111111111111111111111", "positions_angstrom": [[1.367, 3.552, 9.056], [3.375, 4.83, 10.721], [6.854, 4.91, 9.507], [5.667, 4.258, 12.306], [2.68, 0.043, 7.261], [1.785, 3.06, 7.56], [7.221, 2.867, 5.945], [4.601, 8.945, 13.212], [8.794, 8.495, 10.691], [1.906, 1.447, 7.493], [6.264, 8.494, 11.225], [4.824, 8.121, 11.87], [5.672, 4.278, 8.648], [2.063, 8.381, 16.429], [4.523, 6.609, 12.359], [3.459, 10.0, 8.607], [1.416, 0.875, 12.895], [0.466, 3.497, 6.635], [2.461, 7.602, 8.586], [8.044, 2.474, 17.05], [6.526, 1.433, 5.544], [9.967, 4.136, 15.538], [8.234, 2.994, 7.297], [7.445, 9.398, 10.597], [9.153, 5.465, 6.567], [4.785, 5.321, 11.427], [7.548, 0.865, 12.994], [6.089, 9.77, 6.778], [7.493, 0.237, 11.503], [4.766, 10.458, 13.721], [8.081, 5.749, 8.885], [10.31, 9.065, 10.797], [0.754, 4.638, 11.43], [5.876, 3.805, 6.158], [3.463, 1.932, 16.814], [0.576, 8.147, 11.907], [5.922, 5.898, 10.404], [1.983, 3.924, 10.567], [10.291, 7.312, 7.88], [7.688, 7.738, 7.355], [4.943, 3.433, 7.468], [9.101, 0.638, 13.611], [8.811, 6.591, 7.688], [9.366, 3.856, 6.415], [3.839, 0.305, 6.113], [3.723, 8.464, 10.736], [5.399, 0.698, 6.51], [2.456, 2.517, 11.214], [8.546, 4.692, 12.371], [3.124, 3.987, 19.392], [3.329, 4.639, 15.628], [10.072, 4.093, 12.441], [7.213, 3.778, 12.014], [5.242, 8.067, 8.568], [7.379, 3.664, 10.405], [10.006, 2.523, 12.072], [3.756, 8.474, 9.139], [8.5, 3.417, 5.025], [6.584, 8.789, 7.945], [4.107, 0.932, 12.585], [10.491, 4.28, 13.993], [1.533, 9.385, 6.964], [3.312, 3.668, 7.258], [7.314, 9.8, 8.994], [6.368, 0.254, 13.908], [0.505, 9.265, 9.357], [5.182, 1.82, 7.7], [10.356, 1.028, 12.531], [7.32, 2.439, 12.877], [2.73, 1.784, 12.625], [1.046, 8.33, 8.143], [10.162, 0.083, 11.273], [8.424, 9.691, 23.44], [4.926, 0.626, 24.968], [6.556, 5.907, 20.135], [3.304, 8.311, 20.689], [10.294, 1.531, 19.423], [1.601, 5.33, 19.612], [8.436, 1.69, 21.074], [8.366, 9.49, 21.276], [10.128, 2.985, 20.849], [10.171, 5.559, 23.159], [1.42, 4.44, 23.444], [3.174, 0.303, 23.156], [3.172, 5.55, 23.15], [5.161, 7.7, 19.271], [10.174, 0.308, 23.148], [5.625, 3.517, 19.143], [3.267, 9.948, 16.798], [6.674, 7.026, 24.541], [1.422, 0.625, 24.969], [9.718, 6.78, 18.073], [5.159, 1.801, 18.061], [1.419, 3.067, 24.919], [6.492, 2.251, 16.676], [0.846, 4.011, 16.386], [4.919, 3.068, 24.923], [8.413, 5.42, 19.166], [3.172, 3.024, 22.962], [8.182, 3.62, 18.19], [6.622, 2.73, 20.858], [8.421, 5.879, 24.975], [4.896, 1.728, 21.339], [1.592, 1.824, 21.14], [8.651, 6.988, 20.608], [7.288, 9.126, 19.019], [10.172, 8.282, 22.962], [6.673, 8.28, 22.958], [6.742, 8.038, 20.696], [10.174, 7.029, 24.547], [4.923, 5.877, 24.964], [3.317, 1.347, 19.375], [10.174, 3.032, 22.961], [1.408, 4.294, 21.381], [3.174, 7.024, 24.537], [3.173, 8.276, 22.954], [10.174, 1.775, 24.542], [6.675, 0.307, 23.151], [6.674, 1.773, 24.546], [1.494, 0.412, 19.627], [10.293, 4.506, 19.442], [8.424, 0.625, 24.968], [1.423, 9.69, 23.44], [3.173, 1.773, 24.547], [0.848, 8.166, 18.011], [3.386, 6.324, 20.425], [8.422, 8.32, 24.914], [10.086, 8.273, 20.944], [4.922, 8.318, 24.912], [8.425, 3.067, 24.916], [4.922, 4.436, 23.444], [6.674, 5.555, 23.152], [8.423, 4.442, 23.446], [1.274, 0.08, 17.454], [4.807, 4.222, 21.355], [7.264, 6.659, 17.703], [1.425, 8.319, 24.913], [4.924, 9.69, 23.44], [6.675, 1.246, 19.364], [8.499, 0.365, 19.525], [1.425, 5.878, 24.97], [9.855, 8.804, 16.705], [6.668, 3.028, 22.965], [5.004, 9.139, 21.321], [1.86, 6.302, 17.798], [8.697, 0.962, 17.413], [3.896, 0.036, 15.052], [2.404, 3.019, 15.669], [10.245, 9.485, 19.339], [4.511, 5.673, 17.704], [9.482, 7.343, 14.513], [0.602, 7.909, 13.823], [4.824, 5.357, 19.466], [4.506, 8.087, 16.512], [5.14, 10.224, 17.679], [8.346, 4.182, 21.127], [0.99, 1.68, 15.362], [6.073, 8.396, 17.594], [7.28, 8.506, 16.107], [3.132, 6.516, 16.256], [2.865, 2.838, 13.834], [0.6, 9.585, 14.54], [9.018, 2.797, 15.751], [10.291, 0.342, 16.015], [3.349, 2.692, 20.915], [2.638, 9.142, 18.95], [1.966, 6.835, 14.429], [8.734, 7.232, 16.408], [1.55, 9.525, 21.289], [1.05, 7.235, 20.09], [9.005, 5.351, 15.969]]}, "structure_after_r2SCAN": {"cell_angstrom": [10.5, 10.5, 30.0], "elements": "O O Si O Si Si Si O O O O Si O O O O O O O Si O Si O Si O Si Si O O Si O Si O O O O O Si O O Si O Si Si O O Si O O O O Si Si O O O Si O Si O O O O O O O O Si O Si Si O Hf O O Hf O Hf O O Hf O Hf O O O O O Hf Hf O O Hf O O O O Hf O O Hf O O O O O O O Hf Hf O O O O Hf O Hf O Hf Hf O O Hf Hf Hf O O Hf O O Hf O Hf O O O O Hf O Hf O O O O O O O Ta O O O Ta Ta O O O O Ta O Zr O O O Zr Ta O O Ta O O O", "tags": "011100011011011010010101011011011011110001000101111110110001100010011101221111111222212112211211212112111122122121222221122211212222211122112121111111111111111111111111111", "positions_angstrom": [[1.367, 3.552, 9.056], [3.38, 4.934, 10.707], [6.841, 4.936, 9.51], [5.681, 4.359, 12.314], [2.68, 0.043, 7.261], [1.785, 3.06, 7.56], [7.221, 2.867, 5.945], [4.569, 9.072, 13.211], [8.852, 8.7, 10.809], [1.906, 1.447, 7.493], [6.292, 8.599, 11.265], [4.844, 8.217, 11.888], [5.672, 4.278, 8.648], [2.34, 8.74, 16.595], [4.569, 6.701, 12.372], [3.459, 10.0, 8.607], [1.415, 1.133, 12.99], [0.466, 3.497, 6.635], [2.461, 7.602, 8.586], [8.336, 2.878, 17.182], [6.526, 1.433, 5.544], [10.212, 4.521, 15.557], [8.234, 2.994, 7.297], [7.461, 9.509, 10.612], [9.153, 5.465, 6.567], [4.791, 5.41, 11.429], [7.586, 0.982, 12.933], [6.089, 9.77, 6.778], [7.48, 0.409, 11.42], [4.802, 10.59, 13.701], [8.081, 5.749, 8.885], [10.371, 9.276, 10.835], [0.762, 4.791, 11.37], [5.876, 3.805, 6.158], [3.766, 2.298, 16.851], [0.657, 8.489, 12.028], [5.914, 5.955, 10.373], [1.984, 4.027, 10.548], [10.291, 7.312, 7.88], [7.688, 7.738, 7.355], [4.943, 3.433, 7.468], [9.141, 0.726, 13.485], [8.811, 6.591, 7.688], [9.366, 3.856, 6.415], [3.839, 0.305, 6.113], [3.744, 8.501, 10.734], [5.399, 0.698, 6.51], [2.462, 2.642, 11.23], [8.548, 4.854, 12.38], [3.415, 4.41, 19.544], [3.633, 4.998, 15.639], [10.097, 4.311, 12.442], [7.237, 3.898, 12.044], [5.242, 8.067, 8.568], [7.39, 3.727, 10.439], [10.022, 2.736, 12.124], [3.756, 8.474, 9.139], [8.5, 3.417, 5.025], [6.584, 8.789, 7.945], [4.096, 1.05, 12.586], [10.57, 4.61, 13.958], [1.533, 9.385, 6.964], [3.312, 3.668, 7.258], [7.314, 9.8, 8.994], [6.41, 0.342, 13.834], [0.505, 9.265, 9.357], [5.182, 1.82, 7.7], [10.388, 1.228, 12.484], [7.361, 2.563, 12.91], [2.765, 1.972, 12.664], [1.046, 8.33, 8.143], [10.303, 0.351, 11.15], [8.724, 10.117, 23.588], [5.226, 1.052, 25.115], [6.848, 6.309, 20.297], [3.593, 8.718, 20.84], [10.59, 1.924, 19.58], [1.884, 5.738, 19.77], [8.716, 2.104, 21.207], [8.662, 9.911, 21.421], [10.43, 3.371, 20.998], [10.472, 5.985, 23.307], [1.72, 4.866, 23.592], [3.474, 0.729, 23.304], [3.472, 5.976, 23.297], [5.441, 8.072, 19.423], [10.474, 0.734, 23.296], [5.916, 3.94, 19.266], [3.538, 10.317, 16.912], [6.974, 7.452, 24.689], [1.722, 1.051, 25.116], [9.988, 7.133, 18.223], [5.43, 2.218, 18.187], [1.719, 3.493, 25.066], [6.782, 2.645, 16.817], [1.153, 4.43, 16.3], [5.219, 3.494, 25.07], [8.704, 5.806, 19.334], [3.472, 3.45, 23.11], [8.484, 4.02, 18.324], [6.907, 3.152, 20.991], [8.721, 6.305, 25.122], [5.182, 2.153, 21.477], [1.891, 2.224, 21.291], [8.946, 7.408, 20.749], [7.552, 9.528, 19.177], [10.472, 8.708, 23.109], [6.973, 8.706, 23.106], [7.037, 8.436, 20.844], [10.474, 7.455, 24.694], [5.223, 6.303, 25.111], [3.6, 1.792, 19.488], [10.474, 3.458, 23.108], [1.724, 4.695, 21.53], [3.474, 7.45, 24.685], [3.473, 8.702, 23.101], [10.475, 2.201, 24.69], [6.975, 0.733, 23.298], [6.974, 2.199, 24.694], [1.794, 0.816, 19.773], [10.588, 4.888, 19.611], [8.724, 1.051, 25.116], [1.723, 10.116, 23.588], [3.474, 2.199, 24.694], [1.121, 8.525, 18.168], [3.662, 6.737, 20.571], [8.723, 8.746, 25.062], [10.37, 8.698, 21.093], [5.222, 8.744, 25.059], [8.725, 3.493, 25.064], [5.223, 4.862, 23.591], [6.974, 5.981, 23.3], [8.724, 4.868, 23.594], [1.572, 0.465, 17.604], [5.099, 4.646, 21.488], [7.525, 7.04, 17.847], [1.725, 8.745, 25.06], [5.224, 10.116, 23.588], [6.948, 1.666, 19.488], [8.766, 0.768, 19.666], [1.725, 6.304, 25.118], [10.126, 9.156, 16.882], [6.968, 3.454, 23.113], [5.296, 9.544, 21.46], [2.106, 6.649, 17.932], [8.991, 1.375, 17.568], [4.034, 0.26, 15.087], [2.706, 3.371, 15.662], [10.53, 9.883, 19.477], [4.736, 6.054, 17.832], [9.594, 7.788, 14.636], [0.731, 8.282, 13.956], [5.108, 5.79, 19.592], [4.77, 8.435, 16.658], [5.406, 10.618, 17.785], [8.639, 4.594, 21.272], [1.271, 2.03, 15.509], [6.319, 8.805, 17.732], [7.537, 8.923, 16.282], [3.358, 6.859, 16.371], [3.029, 3.088, 13.81], [0.804, 9.932, 14.725], [9.283, 3.187, 15.862], [10.601, 0.705, 16.215], [3.638, 3.122, 21.058], [2.924, 9.542, 19.102], [2.051, 7.188, 14.614], [8.979, 7.605, 16.571], [1.843, 9.94, 21.434], [1.322, 7.633, 20.239], [9.308, 5.75, 16.069]]}, "run_times": ["melt and quench of 2 cells with the learned potential PET-MAD, 64 runs (171 atoms): 2,105 to 7,622 s each on 4 vCPUs (AMD EPYC, Intel Xeon).", "r²SCAN relaxation, 127 runs (171 atoms): 131 to 678 s each on 16 vCPUs (AMD EPYC, Intel Xeon).", "HSE06 single point, 4 runs (171 atoms): 549 to 724 s each on 16 vCPUs (AMD EPYC)."]}